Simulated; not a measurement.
{"subject": "wurtzite CdS with Cl on 2.78% of the S sites (5.5×10²⁰ cm⁻³)", "series": ["Dopants on 2.78% of the S sites of wurtzite CdS (5.5×10²⁰ cm⁻³)", "Cl on S in wurtzite CdS"], "host": {"name": "wurtzite CdS", "space_group": "P6_3mc", "conventional_vectors_ang": {"a": [2.072, 3.588, 0.0], "b": [2.072, -3.588, 0.0], "c": [0.0, 0.0, -6.736]}, "about": "Its lattice was relaxed beforehand in our DFT code, with r²SCAN+rVV10.", "conduction_edge_at": "Γ", "valence_edge_at": "Γ"}, "cell": {"about": "One neutral dopant in a periodic cell with the undoped lattice, so the dopants form an ordered array, all of them substitutional, with no pairs, clusters or compensating defects. It doesn't show whether so much can be dissolved, or how much of it would be active in a real sample. In particular, one neutral dopant can't form a negative DX centre by taking another's electron.", "formula": "Cd36S35Cl", "nearest_dopants_apart_ang": 12.4, "vectors_ang": [[6.215, 10.765, 0.0], [-6.215, 10.765, 0.0], [0.0, 0.0, 13.472]]}, "structure": {"method": "r²SCAN in VASP 6.6.1 (our patched build), on a k-mesh of 3×3×3, through Γ, with our own optimiser. PBEsol first relaxed 6 starts with no symmetry in a cell of 72 atoms: the dopant on its site, with its neighbours moved out or in, with a bond broken in either of two ways, and shaken. r²SCAN then relaxed the lowest few there, each with the symmetry that it nearly had, and the best once more with no symmetry and a bond stretched. A form with less symmetry is taken only if it's lower by about 0.03 eV. In r²SCAN, a dopant whose valence differs from the replaced atom's began with a moment, and unless one is given lost it, or was lower without it. A hybrid's own relaxation, which wasn't run, might trap a carrier that this leaves free.", "site": "S site, beside 4 Cd", "point_group": "3m", "keeps_the_site's_symmetry": true, "dopant's_move_ang": 0.0, "bonds_ang": ["Cd 2.740", "Cd 2.740", "Cd 2.740", "Cd 2.763"], "the_replaced_atom's_bonds_ang": ["Cd 2.532", "Cd 2.532", "Cd 2.532", "Cd 2.538"], "atoms_near_the_dopant_ang": ["Cl 0.000 0.000 0.000", "Cd 0.000 2.589 0.897", "Cd 2.242 -1.294 0.897", "Cd -2.242 -1.294 0.897", "Cd 0.000 0.000 -2.763", "S 0.000 2.415 -3.352", "S 2.092 -1.207 -3.352", "S -2.092 -1.207 -3.352", "S 0.000 2.382 3.384", "S 2.063 -1.191 3.384", "S -2.063 -1.191 3.384", "S -2.093 3.578 -0.017", "S 2.052 -3.602 -0.017", "S 2.093 3.578 -0.017", "S 4.145 0.024 -0.017", "S -2.052 -3.602 -0.017", "S -4.145 0.024 -0.017"]}, "lattice_strain": {"method": "r²SCAN in VASP 6.6.1 (our patched build): the doped cell's stress, less the undoped cell's and corrected for the plane waves' cutoff and the forces left on its atoms, over the host's stiffness. This is the strain that would free the cell, to first order, averaged over the dopant's orientations. It includes the free carriers' own effect. The bands below are at the undoped lattice, and the gap's further change is the undoped host's under this strain, in r²SCAN.", "known_error": "Against measured lattices, for 17 dopants in Si, Ge, diamond, GaAs, GaSb and two oxides, the median error in the strain over the dopants' density was 0.25 Å³, or 9%, with every sign right, which passed our check. In those oxides, Nb's in SrTiO₃ was 1% too large, and Sn's in In₂O₃ 37% too small. It has no layered host.", "mean_linear_strain_percent": 0.27, "by_axis_percent": {"across c": 0.224, "along c": 0.363}, "linear_strain_over_the_dopants'_density_ang3": 4.87, "gap's_further_change_eV": -0.023}, "bands": {"method": "Each method is a self-consistent run in VASP 6.6.1 (our patched build) on the structure above, with a Gaussian smearing of 0.08 eV and no spin–orbit coupling. Our own script unfolds its orbitals by projecting them on the host's Bloch states. A doped cell's band edge is where most of the weight of the host's edge state has gone, so the dopant's own states may lie in the gap beyond it. Where the dopant splits degenerate states, an edge or valley is the mean of those that fold onto one k-point of the cell. Changes are from the same cell with no dopant, and an edge's own shift is against the mean potential at the cores of the host's atoms beyond the dopant's neighbours. A share on an atom is that of the weight within all the atoms' spheres. Carriers count as free where over half of their orbital (or 35%, if that gives a whole number of them) lies on the host's few states nearest the edge, or nearly all on its nearest dozen, and the edge itself holds some. Two filled orbitals that share one such state evenly count as one. The plane waves reach 330 eV, with the PAW files Cd_GW, Cl_GW and S_GW. The undoped host's Fermi surface for that many carriers comes from fine k-meshes of its primitive cell, in the same method, at 0 K, and gives the rigid bands' values. The unfolded band's shift and slope at one pair of k-points then give the values with the dopant, and those with the same carriers in a uniform background in its place. Those points lie away from the array's Bragg planes, on HSE06's surface for the nearest of 0.5, 1, 2 or 3 carriers in the cell. An ordered array also slows an orbital just by mixing in the host's states that it folds nearby, as a random alloy wouldn't. So the slope is divided by that which the same mixture of up to 14 of the nearest would have in the rigid bands. The Fermi level and the edges keep the array's repulsion between those states, except among nearly level ones, whose mean is taken. The optical mass is ne²/ε₀ωp², with ωp unscreened, so a measured plasma edge lies lower by about √ε∞. It has no enhancement by phonons. None of these functionals has the carriers' dynamical screening, which narrows a real doped crystal's gap, and only the hybrid has part of their exchange. The absorption edge is the lowest vertical transition that the carriers don't block, whether or not it's allowed, with no excitons or band tails. The band that holds no carriers is taken to shift as its edge does. The array folds host states near the conduction edge onto each other, and the dopant's self-consistent potential mixes them. The scattering potential is the root-mean-square matrix element between those that first become nearly level, about 0.85 eV from the edge and 0.47 Å⁻¹ apart, times the cell's volume. Where a second band is nearly level at the same wavevector, the mean includes the element with it too, which may be zero by symmetry. In the Born approximation the rate of scattering between them goes as its square. It isn't a mobility, and says nothing of scattering between other states. It's left out where the dopant mixes them strongly with further levels.", "known_error": "The masses missed our check against measured plasma energies: for 10 pairs of host and dopant, HSE06's median error was 32%, and the meta-GGAs' 19 to 34%. In HSE06, Mo in In₂O₃ got no mass, and counts as a miss. P in Ge was within 1%, Sn in In₂O₃ about 10% too light, C in GaAs 45% too heavy, and Nb in SrTiO₃ 65% too light. Two labs' masses for Al in ZnO themselves differ by a factor of 1.8. The rise of the absorption edge, or of the Fermi level over the valence edge, missed our check: for 10 donors in oxides and GaN, HSE06's was always above the measured one, by a median of 0.24 eV, or 82%, and the meta-GGAs' by 0.23 to 0.29 eV. It had the right order in 39 of the 41 pairs of one lab's samples that differ by over 0.05 eV. The gap's narrowing by carriers missed our check: for Si in β-Ga₂O₃ and Zn in GaAs, HSE06 gave only about 12% of that inferred from measurements, and the meta-GGAs about 5%. In our tests on F in ZnO and Al in Si, a cutoff of 620 eV with finer grids moved the meta-GGAs' change of gap, Fermi level and mass by at most 1%. For Al in 54 atoms of Si, a finer k-mesh moved HSE06's by 3%, 1% and under 1%. The array's shape matters. For 147 dopants in two shapes of cell, scaled to one concentration, r²SCAN's change of gap differed by a median of 0.012 eV (28% of it), and for one in ten by over 0.04 eV, or more than its own size. Between two shapes of cell, for 120 donors and acceptors in r²SCAN, the dopant's effect on the Fermi level differed by a median of 0.006 eV (2% of its depth), and for one in ten by over 0.04 eV (9%). Its effect on the mass differed by under 4% of the mass for nine in ten.", "HSE06, a screened hybrid": {"k_mesh": "2×2×2, shifted off Γ", "spin": "It was run without spin.", "outcome": "Each dopant gives 1 free electron to the host's conduction band, or 5.5×10²⁰ cm⁻³.", "undoped_gap_eV": 2.215, "gap_change_eV": -0.082, "conduction_edge": {"shift_eV": -0.116, "weight_kept_percent": 99, "on_the_dopant_percent": 0.9}, "valence_edge": {"shift_eV": -0.034, "weight_kept_percent": 94, "on_the_dopant_percent": 0.2}, "free_electrons": {"with_the_dopant": {"fermi_level_above_the_conduction_edge_eV": 0.955, "fermi_level_above_the_valence_edge_eV": 3.087, "absorption_edge's_rise_eV": 1.021, "optical_mass_in_electron_masses": 0.357, "unscreened_plasma_energy_eV": 1.46}, "undoped_in_a_uniform_background": {"gap_change_eV": -0.07, "fermi_level_above_the_conduction_edge_eV": 0.972, "absorption_edge's_rise_eV": 1.05, "optical_mass_in_electron_masses": 0.353, "unscreened_plasma_energy_eV": 1.47}, "undoped_with_rigid_bands": {"fermi_level_above_the_conduction_edge_eV": 0.954, "absorption_edge's_rise_eV": 1.102, "optical_mass_in_electron_masses": 0.358, "optical_mass_by_axis": {"across c": 0.369, "along c": 0.337}, "unscreened_plasma_energy_eV": 1.46, "states_at_the_fermi_level_per_eV_cm3": 1.2e+21}}, "band_at_the_fermi_surface": {"slope_over_the_undoped_band's": 1.0, "with_only_the_seven_nearest_put_down_to_the_array": 1.0, "with_the_array's_own_slowing": 0.99, "weight_kept_percent": 98, "on_the_dopant_percent": 1.4, "mostly_in_its_shell": "s", "on_the_replaced_atom_when_undoped_percent": 1.5}, "scattering_potential_for_electrons_eV_ang3": 66.0}, "r²SCAN, a meta-GGA": {"k_mesh": "4×4×4, shifted off Γ", "spin": "It was run without spin.", "outcome": "Each dopant gives 1 free electron to the host's conduction band, or 5.5×10²⁰ cm⁻³.", "undoped_gap_eV": 1.659, "gap_change_eV": -0.034, "conduction_edge": {"shift_eV": -0.064, "weight_kept_percent": 99, "on_the_dopant_percent": 0.9}, "valence_edge": {"shift_eV": -0.03, "weight_kept_percent": 94, "on_the_dopant_percent": 0.2}, "free_electrons": {"with_the_dopant": {"fermi_level_above_the_conduction_edge_eV": 0.932, "fermi_level_above_the_valence_edge_eV": 2.557, "absorption_edge's_rise_eV": 1.038, "optical_mass_in_electron_masses": 0.378, "unscreened_plasma_energy_eV": 1.42}, "undoped_in_a_uniform_background": {"gap_change_eV": -0.016, "fermi_level_above_the_conduction_edge_eV": 0.95, "absorption_edge's_rise_eV": 1.074, "optical_mass_in_electron_masses": 0.374, "unscreened_plasma_energy_eV": 1.43}, "undoped_with_rigid_bands": {"fermi_level_above_the_conduction_edge_eV": 0.946, "absorption_edge's_rise_eV": 1.086, "optical_mass_in_electron_masses": 0.375, "optical_mass_by_axis": {"across c": 0.386, "along c": 0.353}, "unscreened_plasma_energy_eV": 1.43, "states_at_the_fermi_level_per_eV_cm3": 1.3e+21}, "rigid_bands'_change_with_spin_orbit_coupling": {"fermi_level's_depth_eV": 0.0, "optical_mass_percent": 0}}, "band_at_the_fermi_surface": {"slope_over_the_undoped_band's": 0.99, "with_only_the_seven_nearest_put_down_to_the_array": 0.99, "with_the_array's_own_slowing": 0.98, "weight_kept_percent": 98, "on_the_dopant_percent": 1.5, "mostly_in_its_shell": "s", "on_the_replaced_atom_when_undoped_percent": 1.5}, "scattering_potential_for_electrons_eV_ang3": 59.0}, "TASK, a meta-GGA made for band gaps": {"k_mesh": "4×4×4, shifted off Γ", "spin": "It was run without spin.", "outcome": "Each dopant gives 1 free electron to the host's conduction band, or 5.5×10²⁰ cm⁻³.", "undoped_gap_eV": 2.785, "gap_change_eV": -0.061, "conduction_edge": {"shift_eV": -0.087, "weight_kept_percent": 99, "on_the_dopant_percent": 0.9}, "valence_edge": {"shift_eV": -0.027, "weight_kept_percent": 94, "on_the_dopant_percent": 0.2}, "free_electrons": {"with_the_dopant": {"fermi_level_above_the_conduction_edge_eV": 0.811, "fermi_level_above_the_valence_edge_eV": 3.535, "absorption_edge's_rise_eV": 0.891, "optical_mass_in_electron_masses": 0.399, "unscreened_plasma_energy_eV": 1.38}, "undoped_in_a_uniform_background": {"gap_change_eV": -0.049, "fermi_level_above_the_conduction_edge_eV": 0.829, "absorption_edge's_rise_eV": 0.922, "optical_mass_in_electron_masses": 0.393, "unscreened_plasma_energy_eV": 1.4}, "undoped_with_rigid_bands": {"fermi_level_above_the_conduction_edge_eV": 0.822, "absorption_edge's_rise_eV": 0.963, "optical_mass_in_electron_masses": 0.395, "optical_mass_by_axis": {"across c": 0.412, "along c": 0.365}, "unscreened_plasma_energy_eV": 1.39, "states_at_the_fermi_level_per_eV_cm3": 1.3e+21}}, "band_at_the_fermi_surface": {"slope_over_the_undoped_band's": 0.99, "with_only_the_seven_nearest_put_down_to_the_array": 0.99, "with_the_array's_own_slowing": 0.98, "weight_kept_percent": 97, "on_the_dopant_percent": 1.3, "mostly_in_its_shell": "s", "on_the_replaced_atom_when_undoped_percent": 1.3}, "scattering_potential_for_electrons_eV_ang3": 74.0}, "LAK, a meta-GGA made for gaps and bonding": {"k_mesh": "4×4×4, shifted off Γ", "spin": "It was run without spin.", "outcome": "Each dopant gives 1 free electron to the host's conduction band, or 5.5×10²⁰ cm⁻³.", "undoped_gap_eV": 2.002, "gap_change_eV": -0.034, "conduction_edge": {"shift_eV": -0.064, "weight_kept_percent": 99, "on_the_dopant_percent": 1.0}, "valence_edge": {"shift_eV": -0.03, "weight_kept_percent": 94, "on_the_dopant_percent": 0.2}, "free_electrons": {"with_the_dopant": {"fermi_level_above_the_conduction_edge_eV": 0.87, "fermi_level_above_the_valence_edge_eV": 2.838, "absorption_edge's_rise_eV": 0.971, "optical_mass_in_electron_masses": 0.386, "unscreened_plasma_energy_eV": 1.41}, "undoped_in_a_uniform_background": {"gap_change_eV": 0.0, "fermi_level_above_the_conduction_edge_eV": 0.887, "absorption_edge's_rise_eV": 1.022, "optical_mass_in_electron_masses": 0.382, "unscreened_plasma_energy_eV": 1.42}, "undoped_with_rigid_bands": {"fermi_level_above_the_conduction_edge_eV": 0.887, "absorption_edge's_rise_eV": 1.022, "optical_mass_in_electron_masses": 0.382, "optical_mass_by_axis": {"across c": 0.392, "along c": 0.363}, "unscreened_plasma_energy_eV": 1.42, "states_at_the_fermi_level_per_eV_cm3": 1.3e+21}}, "band_at_the_fermi_surface": {"slope_over_the_undoped_band's": 0.99, "with_only_the_seven_nearest_put_down_to_the_array": 0.98, "with_the_array's_own_slowing": 0.97, "weight_kept_percent": 97, "on_the_dopant_percent": 1.6, "mostly_in_its_shell": "s", "on_the_replaced_atom_when_undoped_percent": 1.4}, "scattering_potential_for_electrons_eV_ang3": 82.0}, "agreement": "The methods agree on the number of free carriers. At the undoped lattice the gap narrows in HSE06, r²SCAN, TASK and LAK. Against the rigid bands', the optical mass changes by no more than 8% in HSE06, r²SCAN, TASK and LAK."}, "run_times": ["PBEsol relaxation of a doped cell in VASP, 6 runs (72 atoms): 498 to 1,216 s each on 8 vCPUs (AMD EPYC, Intel Xeon).", "r²SCAN relaxation of a doped cell in VASP, 2 runs (72 atoms): 968 to 4,189 s each on 32 vCPUs (AMD EPYC, Intel Xeon).", "r²SCAN bands of the doped cell in VASP (72 atoms): 788 s on 32 vCPUs (AMD EPYC).", "r²SCAN stress of the doped cell in VASP (72 atoms): 912 s on 32 vCPUs (AMD EPYC).", "r²SCAN stress of the undoped cell in VASP (72 atoms): 1,086 s on 32 vCPUs (AMD EPYC).", "r²SCAN bands of the undoped cell in VASP (72 atoms): 857 s on 32 vCPUs (Intel Xeon).", "r²SCAN bands of the undoped cell with carriers in a uniform background in VASP (72 atoms): 802 s on 32 vCPUs (AMD EPYC).", "TASK bands of the doped cell in VASP (72 atoms): 1,387 s on 32 vCPUs (Intel Xeon).", "TASK bands of the undoped cell in VASP (72 atoms): 837 s on 32 vCPUs (AMD EPYC).", "TASK bands of the undoped cell with carriers in a uniform background in VASP (72 atoms): 1,280 s on 32 vCPUs (AMD EPYC).", "LAK bands of the doped cell in VASP (72 atoms): 894 s on 32 vCPUs (AMD EPYC).", "LAK bands of the undoped cell in VASP (72 atoms): 1,139 s on 32 vCPUs (AMD EPYC).", "LAK bands of the undoped cell with carriers in a uniform background in VASP (72 atoms): 815 s on 32 vCPUs (Intel Xeon).", "HSE06 bands of the doped cell in VASP (72 atoms): 9,106 s on 32 vCPUs (Intel Xeon).", "HSE06 bands of the undoped cell in VASP (72 atoms): 9,607 s on 32 vCPUs (AMD EPYC).", "HSE06 bands of the undoped cell with carriers in a uniform background in VASP (72 atoms): 9,843 s on 32 vCPUs (AMD EPYC)."]}